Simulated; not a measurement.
{"formula": "Li3LaSb2", "space_group": "P-3m1", "property": "spin–orbit splittings at the band edges", "method": {"name": "r²SCAN with spin–orbit coupling", "program": "dft", "known_error": "In our tests on 11 semiconductors with no atom heavier than tellurium, r²SCAN's split-off energies were typically 5% under the measured ones (in Carrier and Wei, arXiv:cond-mat/0403409), while its gaps are usually too narrow, and its spin splittings have had only one test against measurement (Sakano et al., arXiv:1205.3005)."}, "notes": ["The bands, and so the gap, were made self-consistent with spin–orbit coupling, with no atom moved.", "The crystal has an inversion, which with time reversal keeps every level twofold, so no band's spins are split.", "The remaining notes are on the crystal's structure and ground state.", "With spin–orbit coupling a gap in r²SCAN is usually too narrow, so it needn't be nearer the real one than the gap without."], "caution": "The crystal's structure or ground state is in some doubt; see the notes after the results.", "structure": {"cell": {"a": 4.639, "c": 7.482}, "sites": [["Li", "1a", 0, 0, 0], ["Li", "2d", "1/3", "2/3", 0.1412], ["La", "1b", 0, 0, 0.5], ["Sb", "2d", "1/3", "2/3", 0.7586]], "relaxed_in": "r²SCAN", "starting_structure": "a calculated one from the Materials Project"}, "values": {"r²SCAN_gap_without_the_coupling_eV": 0.46, "r²SCAN_gap_with_the_coupling_eV": 0.32, "valence_top_at": "Γ", "conduction_bottom_at": "L", "valence_split_off_energy_eV": 0.59, "valence_spin_splitting_meV": 0, "valence_spin_splitting_coefficient_α_eV_Å": 0, "conduction_spin_splitting_meV": 0, "conduction_spin_splitting_coefficient_α_eV_Å": 0}, "ground_state": {"method": "r²SCAN", "program": "dft", "energy_above_hull_meV_per_atom": 0, "magnetic_order": "none"}, "notes_on_the_results": {"notes": ["Without the coupling, the valence edge at Γ has three levels within 129 meV. With it, the second pair of levels there lies 81 meV lower than the first, and the third 642 meV lower. That fits one threefold level which the crystal field has split, with a split-off energy of 593 meV, though the levels' orbitals weren't examined.", "Without the coupling, the conduction edge isn't a threefold level that lies clear of the other bands, so it gets no split-off energy.", "The remaining notes are on the crystal's structure and ground state.", "In r²SCAN, a gap as narrow as this crystal's is often half the real one, or less."]}, "run_times": {"this_property": ["r²SCAN+SOC single point with band energies (6 atoms, 144 k-points, with a search for the band edges over many further k-points): 6 s on 16 vCPUs (AMD EPYC)."]}}